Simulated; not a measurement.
{"formula": "TlYIn2Br6", "space_group": "R3", "property": "band gap", "method": {"name": "HSE06, without phonons or spin–orbit coupling, but for the values that name the coupling", "program": "dft", "known_error": "In our tests on ten halides of Tl or Pb, HSE06 without spin–orbit coupling missed the measured gap by 0.3 eV on average, either way."}, "notes": ["HSE06's band edges were sought on its k-mesh, at points where the ground state's bands lie at or near their edges, and where its own levels pointed to a narrower gap. So a place that symmetry doesn't fix is usually taken from those bands, and is only rough.", "The change that spin–orbit coupling makes to the gap is from HSE06 made self-consistent with it.", "In our tests on five halides of Tl or Pb, HSE06's gap with the coupling was 0.4 to 1.0 eV narrower than the measured one.", "Coordinates of k are in the reciprocal axes of the conventional cell."], "caution": "The crystal's structure or ground state is in some doubt; see the notes after the results.", "values": {"band_gap_eV": 3.57, "gap_type": "indirect", "valence_top_at": "zone-boundary point k = (0, 0, 1.5)", "conduction_bottom_at": "near k = (0.44, −0.22, 1.33)", "least_direct_gap_eV": 3.65, "least_direct_gap_at": "near k = (0.32, −0.07, 1.43)", "band_gap_with_spin_orbit_eV": 3.39, "least_direct_gap_with_spin_orbit_eV": 3.45}, "structure": {"cell": {"a": 8.284, "c": 17.679}, "sites": [["Tl", "3a", 0, 0, 0], ["Y", "3a", 0, 0, 0.4716], ["In", "3a", 0, 0, 0.2366], ["In", "3a", 0, 0, 0.7619], ["Br", "9b", 0.017, 0.4108, 0.2165], ["Br", "9b", 0.0731, 0.6662, 0.0361]], "relaxed_in": "r²SCAN+rVV10", "starting_structure": "a calculated one from the Alexandria database"}, "ground_state": {"method": "r²SCAN+rVV10", "program": "dft", "energy_above_hull_meV_per_atom": 60, "band_gap_eV": 3.1, "band_gap_with_spin_orbit_eV": 2.91, "magnetic_order": "none"}, "notes_on_the_results": {"notes": ["The remaining notes are on the crystal's structure and ground state.", "The crystal's relaxation moved far from the starting structure."]}, "run_times": {"this_property": ["HSE06 single point with band energies, 2 runs (10 atoms, bands at 5 k-points): 29 s (3×3×3 k-mesh) and 40 s (16 k-points) on 16 vCPUs (Intel Xeon).", "HSE06+SOC single point with band energies (10 atoms, 16 k-points, bands at 5 k-points): 1.8 min on 16 vCPUs (AMD EPYC).", "Together these used 48 vCPU-minutes."]}}